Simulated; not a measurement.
{"material": "amorphous Zn₀.₉Ga₀.₁O₁.₀₅ on 4H-SiC", "family": "amorphous insulators on GaN and silicon carbide", "design": {"channel": "4H-SiC", "host": "Zn", "guest": "Ga", "share": 0.1, "nitrogen": 0}, "what": "one periodic stack of amorphous Zn₀.₉Ga₀.₁O₁.₀₅ and 4H-SiC(0001), with two interfaces", "formula": "Ga6Zn57C120H24O78Si120", "method": "Quenched from the melt with the learned potential PET-MAD, and partly relaxed in r²SCAN with the channel's inner planes held. The barriers use this stack's line-up, HSE06 edges for the channel, and dielectric-dependent PBE0 edges for the vibrating glass. The channel is two mirrored halves, whose backs are capped with hydrogen and face each other across a gap.", "check_against_measurements": {"summary": "Barriers for holes were compared with 18 photoemission values from three groups, mostly of simple oxides on GaN. A change of insulator within one group's values was 0.63 eV off, against 1.03 eV for predicting no change, but among the metal oxides alone it was hardly better than predicting no change. Barriers for electrons failed the same check (1.6 eV off, no better than no change), and oxynitrides, the interface's own dipole and the other properties are unchecked.", "properties": {"barrier for holes": {"bar": "missed, with an error in a change of 0.63 eV, where 0.5 was allowed and predicting no change gives 1.03", "least_change_taken_as_resolved": "0.65 eV"}}, "failed": {"barrier for electrons": "an error in a change of 1.63 eV, against a bar of 0.50 and 1.60 for predicting no change"}}, "known_limit": "Against 12 measured cases on GaN and SiC, ten of this method's conduction edges were within about 0.8 eV, as often high as low. MgO's was about 3 eV too low, and that of an oxide of Al and Ti 1.5 eV too high. So a change in the barrier for electrons between insulators was no better than predicting none.", "caveats": ["By our own rule, a cell is partly crystallised if its cations' strongest Bragg peak is over half a perfect crystal's. Glassy ones have 0.15 to 0.4 of it, and some lie between.", "The hybrid's gaps of these glasses can miss those of real films by about 2 eV either way. Silica's is 9.9 eV against a measured 8.9 (Afanas'ev and Stesmans, 2000), and MgO's barriers on GaN are 2.3 eV for holes and 0.1 for electrons, against a measured 1.2 and 2.8 (Supardan and colleagues, 2019)."], "quench_ps": 15.0, "partly_crystallised": false, "strongest_bragg_peak_of_the_cations": 0.219, "barriers_ev": {"electrons": -2.343, "holes": 2.191}, "r2scan_gap_at_one_k_point_ev": 0.476, "largest_force_left_ev_angstrom": 0.08, "structure_from_learned_potential": {"lattice_angstrom": [[9.228, 5.328, 0.0], [-9.228, 5.328, 0.0], [0.0, 0.0, 47.994]], "sites_fractional": [["Si", 0.0015, 0.5036, 0.5711], ["Si", 0.1687, 0.837, 0.5709], ["Si", 0.0028, 0.0047, 0.571], ["Si", 0.1694, 0.3385, 0.5713], ["Si", 0.3366, 0.6714, 0.5713], ["Si", 0.3334, 0.1688, 0.5712], ["Si", 0.5005, 0.5038, 0.5717], ["Si", 0.6695, 0.8381, 0.571], ["Si", 0.4998, 0.0024, 0.5712], ["Si", 0.6683, 0.3382, 0.5713], ["Si", 0.8345, 0.6704, 0.5713], ["Si", 0.8352, 0.1699, 0.5714], ["C", 0.1689, 0.6699, 0.5582], ["C", 0.3341, 0.0028, 0.5578], ["C", 0.1679, 0.171, 0.5579], ["C", 0.335, 0.5038, 0.5581], ["C", 0.5023, 0.8365, 0.5578], ["C", 0.5005, 0.3367, 0.5585], ["C", 0.6675, 0.6696, 0.5583], ["C", 0.8356, 0.0038, 0.558], ["C", 0.6681, 0.1698, 0.5585], ["C", 0.8356, 0.5043, 0.5579], ["C", 0.0016, 0.8368, 0.5582], ["C", 0.0015, 0.3364, 0.5583], ["Si", 0.167, 0.6672, 0.5187], ["Si", 0.3334, 0.0004, 0.5186], ["Si", 0.1667, 0.1674, 0.5187], ["Si", 0.3336, 0.5005, 0.5188], ["Si", 0.5003, 0.8337, 0.5187], ["Si", 0.5, 0.3339, 0.5189], ["Si", 0.6666, 0.6669, 0.5188], ["Si", 0.8336, 0.0006, 0.5187], ["Si", 0.6669, 0.1671, 0.5189], ["Si", 0.8337, 0.5008, 0.5187], ["Si", 0.0002, 0.8338, 0.5187], ["Si", 0.0001, 0.3336, 0.5188], ["C", 0.1667, 0.5, 0.5055], ["C", 0.3333, 0.8333, 0.5055], ["C", 0.1667, 1.0, 0.5055], ["C", 0.3333, 0.3333, 0.5055], ["C", 0.5, 0.6667, 0.5055], ["C", 0.5, 0.1667, 0.5055], ["C", 0.6667, 0.5, 0.5055], ["C", 0.8333, 0.8333, 0.5055], ["C", 0.6667, 1.0, 0.5055], ["C", 0.8333, 0.3333, 0.5055], ["C", 0.0, 0.6667, 0.5055], ["C", 0.0, 0.1667, 0.5055], ["Si", 0.1667, 0.5, 0.4661], ["Si", 0.3333, 0.8333, 0.4661], ["Si", 0.1667, 1.0, 0.4661], ["Si", 0.3333, 0.3333, 0.4661], ["Si", 0.5, 0.6667, 0.4661], ["Si", 0.5, 0.1667, 0.4661], ["Si", 0.6667, 0.5, 0.4661], ["Si", 0.8333, 0.8333, 0.4661], ["Si", 0.6667, 1.0, 0.4661], ["Si", 0.8333, 0.3333, 0.4661], ["Si", 0.0, 0.6667, 0.4661], ["Si", 0.0, 0.1667, 0.4661], ["C", 0.1667, 0.6667, 0.4529], ["C", 0.3333, 0.0, 0.4529], ["C", 0.1667, 0.1667, 0.4529], ["C", 0.3333, 0.5, 0.4529], ["C", 0.5, 0.8333, 0.4529], ["C", 0.5, 0.3333, 0.4529], ["C", 0.6667, 0.6667, 0.4529], ["C", 0.8333, 0.0, 0.4529], ["C", 0.6667, 0.1667, 0.4529], ["C", 0.8333, 0.5, 0.4529], ["C", 0.0, 0.8333, 0.4529], ["C", 0.0, 0.3333, 0.4529], ["Si", 0.1667, 0.6667, 0.4136], ["Si", 0.3333, 0.0, 0.4136], ["Si", 0.1667, 0.1667, 0.4136], ["Si", 0.3333, 0.5, 0.4136], ["Si", 0.5, 0.8333, 0.4136], ["Si", 0.5, 0.3333, 0.4136], ["Si", 0.6667, 0.6667, 0.4136], ["Si", 0.8333, 0.0, 0.4136], ["Si", 0.6667, 0.1667, 0.4136], ["Si", 0.8333, 0.5, 0.4136], ["Si", 0.0, 0.8333, 0.4136], ["Si", 0.0, 0.3333, 0.4136], ["C", 1.0, 0.5, 0.4006], ["C", 0.1667, 0.8333, 0.4006], ["C", 0.0, 0.0, 0.4006], ["C", 0.1667, 0.3333, 0.4006], ["C", 0.3333, 0.6667, 0.4006], ["C", 0.3333, 0.1667, 0.4006], ["C", 0.5, 0.5, 0.4006], ["C", 0.6667, 0.8333, 0.4006], ["C", 0.5, 1.0, 0.4006], ["C", 0.6667, 0.3333, 0.4006], ["C", 0.8333, 0.6667, 0.4006], ["C", 0.8333, 0.1667, 0.4006], ["Si", 1.0, 0.5, 0.3611], ["Si", 0.1667, 0.8333, 0.3611], ["Si", 0.0, 0.0, 0.3611], ["Si", 0.1667, 0.3333, 0.3611], ["Si", 0.3333, 0.6667, 0.3611], ["Si", 0.3333, 0.1667, 0.3611], ["Si", 0.5, 0.5, 0.3611], ["Si", 0.6667, 0.8333, 0.3611], ["Si", 0.5, 1.0, 0.3611], ["Si", 0.6667, 0.3333, 0.3611], ["Si", 0.8333, 0.6667, 0.3611], ["Si", 0.8333, 0.1667, 0.3611], ["C", 0.1667, 0.6667, 0.348], ["C", 0.3333, 0.0, 0.348], ["C", 0.1667, 0.1667, 0.348], ["C", 0.3333, 0.5, 0.348], ["C", 0.5, 0.8333, 0.348], ["C", 0.5, 0.3333, 0.348], ["C", 0.6667, 0.6667, 0.348], ["C", 0.8333, 0.0, 0.348], ["C", 0.6667, 0.1667, 0.348], ["C", 0.8333, 0.5, 0.348], ["C", 0.0, 0.8333, 0.348], ["C", 0.0, 0.3333, 0.348], ["H", 0.1667, 0.6667, 0.3257], ["H", 0.3333, 0.0, 0.3257], ["H", 0.1667, 0.1667, 0.3257], ["H", 0.3333, 0.5, 0.3257], ["H", 0.5, 0.8333, 0.3257], ["H", 0.5, 0.3333, 0.3257], ["H", 0.6667, 0.6667, 0.3257], ["H", 0.8333, 0.0, 0.3257], ["H", 0.6667, 0.1667, 0.3257], ["H", 0.8333, 0.5, 0.3257], ["H", 0.0, 0.8333, 0.3257], ["H", 0.0, 0.3333, 0.3257], ["Si", 0.0021, 0.5063, 0.0], ["Si", 0.1704, 0.8366, 0.9986], ["Si", 0.0043, 0.0046, 0.9988], ["Si", 0.1692, 0.3366, 0.9992], ["Si", 0.3348, 0.6674, 0.9987], ["Si", 0.3371, 0.1717, 0.9998], ["Si", 0.502, 0.5042, 0.0001], ["Si", 0.6675, 0.8366, 0.9999], ["Si", 0.502, 0.0025, 0.9999], ["Si", 0.6692, 0.3392, 0.0003], ["Si", 0.8326, 0.6727, 0.9995], ["Si", 0.8352, 0.1736, 0.0], ["C", 0.1692, 0.6709, 0.0127], ["C", 0.3353, 0.0034, 0.0127], ["C", 0.1688, 0.17, 0.0127], ["C", 0.3342, 0.5015, 0.0129], ["C", 0.501, 0.8356, 0.0129], ["C", 0.5021, 0.3372, 0.0132], ["C", 0.6671, 0.6706, 0.0134], ["C", 0.8366, 0.0052, 0.0122], ["C", 0.6681, 0.1705, 0.013], ["C", 0.8352, 0.5061, 0.0131], ["C", 0.0029, 0.8373, 0.012], ["C", 0.0028, 0.3381, 0.0126], ["Si", 0.1672, 0.6677, 0.052], ["Si", 0.3334, 0.0003, 0.0521], ["Si", 0.1669, 0.1672, 0.0521], ["Si", 0.3333, 0.5002, 0.0521], ["Si", 0.4999, 0.8334, 0.0521], ["Si", 0.5001, 0.3339, 0.0524], ["Si", 0.6666, 0.6672, 0.0524], ["Si", 0.8341, 0.0009, 0.052], ["Si", 0.6668, 0.1671, 0.0524], ["Si", 0.8337, 0.5014, 0.0523], ["Si", 0.0007, 0.834, 0.0518], ["Si", 0.0007, 0.3342, 0.0522], ["C", 0.1667, 0.5, 0.0655], ["C", 0.3333, 0.8333, 0.0655], ["C", 0.1667, 1.0, 0.0655], ["C", 0.3333, 0.3333, 0.0655], ["C", 0.5, 0.6667, 0.0655], ["C", 0.5, 0.1667, 0.0655], ["C", 0.6667, 0.5, 0.0655], ["C", 0.8333, 0.8333, 0.0655], ["C", 0.6667, 1.0, 0.0655], ["C", 0.8333, 0.3333, 0.0655], ["C", 0.0, 0.6667, 0.0655], ["C", 0.0, 0.1667, 0.0655], ["Si", 0.1667, 0.5, 0.1049], ["Si", 0.3333, 0.8333, 0.1049], ["Si", 0.1667, 1.0, 0.1049], ["Si", 0.3333, 0.3333, 0.1049], ["Si", 0.5, 0.6667, 0.1049], ["Si", 0.5, 0.1667, 0.1049], ["Si", 0.6667, 0.5, 0.1049], ["Si", 0.8333, 0.8333, 0.1049], ["Si", 0.6667, 1.0, 0.1049], ["Si", 0.8333, 0.3333, 0.1049], ["Si", 0.0, 0.6667, 0.1049], ["Si", 0.0, 0.1667, 0.1049], ["C", 0.1667, 0.6667, 0.1181], ["C", 0.3333, 0.0, 0.1181], ["C", 0.1667, 0.1667, 0.1181], ["C", 0.3333, 0.5, 0.1181], ["C", 0.5, 0.8333, 0.1181], ["C", 0.5, 0.3333, 0.1181], ["C", 0.6667, 0.6667, 0.1181], ["C", 0.8333, 0.0, 0.1181], ["C", 0.6667, 0.1667, 0.1181], ["C", 0.8333, 0.5, 0.1181], ["C", 0.0, 0.8333, 0.1181], ["C", 0.0, 0.3333, 0.1181], ["Si", 0.1667, 0.6667, 0.1574], ["Si", 0.3333, 0.0, 0.1574], ["Si", 0.1667, 0.1667, 0.1574], ["Si", 0.3333, 0.5, 0.1574], ["Si", 0.5, 0.8333, 0.1574], ["Si", 0.5, 0.3333, 0.1574], ["Si", 0.6667, 0.6667, 0.1574], ["Si", 0.8333, 0.0, 0.1574], ["Si", 0.6667, 0.1667, 0.1574], ["Si", 0.8333, 0.5, 0.1574], ["Si", 0.0, 0.8333, 0.1574], ["Si", 0.0, 0.3333, 0.1574], ["C", 1.0, 0.5, 0.1704], ["C", 0.1667, 0.8333, 0.1704], ["C", 0.0, 0.0, 0.1704], ["C", 0.1667, 0.3333, 0.1704], ["C", 0.3333, 0.6667, 0.1704], ["C", 0.3333, 0.1667, 0.1704], ["C", 0.5, 0.5, 0.1704], ["C", 0.6667, 0.8333, 0.1704], ["C", 0.5, 1.0, 0.1704], ["C", 0.6667, 0.3333, 0.1704], ["C", 0.8333, 0.6667, 0.1704], ["C", 0.8333, 0.1667, 0.1704], ["Si", 1.0, 0.5, 0.2098], ["Si", 0.1667, 0.8333, 0.2098], ["Si", 0.0, 0.0, 0.2098], ["Si", 0.1667, 0.3333, 0.2098], ["Si", 0.3333, 0.6667, 0.2098], ["Si", 0.3333, 0.1667, 0.2098], ["Si", 0.5, 0.5, 0.2098], ["Si", 0.6667, 0.8333, 0.2098], ["Si", 0.5, 1.0, 0.2098], ["Si", 0.6667, 0.3333, 0.2098], ["Si", 0.8333, 0.6667, 0.2098], ["Si", 0.8333, 0.1667, 0.2098], ["C", 0.1667, 0.6667, 0.223], ["C", 0.3333, 0.0, 0.223], ["C", 0.1667, 0.1667, 0.223], ["C", 0.3333, 0.5, 0.223], ["C", 0.5, 0.8333, 0.223], ["C", 0.5, 0.3333, 0.223], ["C", 0.6667, 0.6667, 0.223], ["C", 0.8333, 0.0, 0.223], ["C", 0.6667, 0.1667, 0.223], ["C", 0.8333, 0.5, 0.223], ["C", 0.0, 0.8333, 0.223], ["C", 0.0, 0.3333, 0.223], ["H", 0.1667, 0.6667, 0.2453], ["H", 0.3333, 0.0, 0.2453], ["H", 0.1667, 0.1667, 0.2453], ["H", 0.3333, 0.5, 0.2453], ["H", 0.5, 0.8333, 0.2453], ["H", 0.5, 0.3333, 0.2453], ["H", 0.6667, 0.6667, 0.2453], ["H", 0.8333, 0.0, 0.2453], ["H", 0.6667, 0.1667, 0.2453], ["H", 0.8333, 0.5, 0.2453], ["H", 0.0, 0.8333, 0.2453], ["H", 0.0, 0.3333, 0.2453], ["Ga", 0.4393, 0.2147, 0.8958], ["O", 0.3595, 0.8508, 0.7073], ["O", 0.6313, 0.4803, 0.8078], ["O", 0.3347, 0.6656, 0.9654], ["O", 0.3406, 0.6744, 0.6056], ["Zn", 0.5836, 0.0014, 0.8991], ["O", 0.5184, 0.8433, 0.6535], ["O", 0.4567, 0.4289, 0.7134], ["O", 0.1195, 0.3094, 0.7192], ["O", 0.6627, 0.6704, 0.6569], ["Zn", 0.6239, 0.6042, 0.7321], ["Zn", 0.8884, 0.5714, 0.7353], ["Zn", 0.6143, 0.8679, 0.826], ["O", 0.5706, 0.1876, 0.8045], ["O", 0.9833, 0.4913, 0.715], ["O", 0.1738, 0.3463, 0.6059], ["O", 0.1411, 0.024, 0.7116], ["O", 0.7889, 0.5204, 0.9108], ["Zn", 0.9833, 0.8719, 0.7367], ["O", 0.6754, 0.8448, 0.6054], ["Zn", 0.3443, 0.3463, 0.9463], ["O", 0.7496, 0.0736, 0.7061], ["O", 0.3369, 0.179, 0.9657], ["O", 0.8385, 0.4247, 0.8528], ["Zn", 0.8297, 0.3497, 0.6278], ["O", 0.8299, 0.704, 0.7147], ["O", 0.2411, 0.6349, 0.7609], ["Zn", 0.6696, 0.8634, 0.6829], ["O", 0.005, 0.0091, 0.6053], ["O", 0.0089, 0.0079, 0.9642], ["Ga", 0.5099, 0.1833, 0.6604], ["Zn", 0.564, 0.3299, 0.7791], ["O", 0.8926, 0.9842, 0.75], ["Zn", 0.3408, 0.8549, 0.6306], ["Zn", 0.0682, 0.909, 0.8191], ["O", 0.6764, 0.344, 0.9664], ["Zn", 0.2801, 0.9727, 0.6959], ["O", 0.6807, 0.947, 0.863], ["Zn", 0.3498, 0.8278, 0.9466], ["Zn", 0.007, 0.1764, 0.6279], ["O", 0.7797, 0.0304, 0.8097], ["Zn", 0.9118, 0.1712, 0.7305], ["O", 0.4004, 0.8401, 0.9077], ["O", 0.0775, 0.7171, 0.8734], ["O", 0.9956, 0.5039, 0.9659], ["Zn", 0.3388, 0.3228, 0.6284], ["Ga", 0.9872, 0.6037, 0.8416], ["Zn", 0.6814, 0.862, 0.7515], ["Zn", 0.1216, 0.4786, 0.7382], ["O", 0.0454, 0.2426, 0.8513], ["O", 0.0034, 0.5048, 0.6054], ["O", 0.6187, 0.6892, 0.9054], ["Zn", 0.4044, 0.7653, 0.7402], ["O", 0.3235, 0.1652, 0.6049], ["Zn", 0.5112, 0.6833, 0.6291], ["O", 0.1353, 0.6086, 0.8203], ["O", 0.304, 0.4212, 0.8147], ["Zn", 0.8014, 0.3656, 0.8928], ["O", 0.8385, 0.1708, 0.606], ["Zn", 0.2445, 0.7191, 0.8862], ["Zn", 0.1775, 0.0071, 0.6294], ["O", 0.1698, 0.8387, 0.6053], ["Zn", 0.1231, 0.9876, 0.8802], ["O", 0.5659, 0.7518, 0.717], ["Zn", 0.8036, 0.6495, 0.7887], ["Zn", 0.4954, 0.5074, 0.6768], ["O", 0.2794, 0.5561, 0.8708], ["Zn", 0.6813, 0.1221, 0.7832], ["Zn", 0.0104, 0.6845, 0.629], ["Zn", 0.6553, 0.0113, 0.6278], ["O", 0.3801, 0.2262, 0.7553], ["Zn", 0.3866, 0.0849, 0.8284], ["O", 0.9755, 0.3717, 0.9084], ["Ga", 0.7471, 0.8699, 0.892], ["O", 0.5055, 0.0041, 0.9657], ["Zn", 0.6707, 0.5033, 0.6291], ["Zn", 0.1591, 0.7263, 0.7843], ["Zn", 0.0919, 0.3758, 0.88], ["O", 0.5688, 0.9626, 0.7564], ["O", 0.1826, 0.8456, 0.9642], ["Zn", 0.8554, 0.1073, 0.8484], ["Zn", 0.1771, 0.5164, 0.6286], ["O", 0.498, 0.5076, 0.6063], ["Zn", 0.6519, 0.3577, 0.8358], ["O", 0.7655, 0.0179, 0.9138], ["O", 0.503, 0.5056, 0.966], ["Zn", 0.1837, 0.0107, 0.946], ["O", 0.9872, 0.7281, 0.764], ["Zn", 0.6472, 0.1752, 0.9469], ["O", 0.9986, 0.3467, 0.6572], ["Zn", 0.166, 0.3497, 0.6786], ["Zn", 0.5482, 0.3124, 0.7228], ["Zn", 0.3473, 0.7174, 0.6782], ["O", 0.0901, 0.0874, 0.7957], ["O", 0.8491, 0.0027, 0.6592], ["O", 0.1634, 0.1948, 0.6547], ["O", 0.853, 0.5312, 0.6539], ["Zn", 0.2516, 0.0691, 0.7759], ["O", 0.169, 0.3356, 0.9646], ["Zn", 0.8396, 0.518, 0.9483], ["Zn", 0.0316, 0.0175, 0.6774], ["O", 0.1972, 0.0622, 0.8443], ["Ga", 0.9311, 0.0918, 0.7832], ["O", 0.3965, 0.3593, 0.907], ["O", 0.8898, 0.228, 0.7682], ["O", 0.3293, 0.5287, 0.663], ["O", 0.1739, 0.672, 0.6533], ["Ga", 0.2761, 0.5643, 0.8299], ["O", 0.8206, 0.6722, 0.9654], ["O", 0.4555, 0.7027, 0.8167], ["O", 0.2504, 0.9294, 0.7999], ["O", 0.9254, 0.7141, 0.8224], ["O", 0.6762, 0.3514, 0.6048], ["Zn", 0.6506, 0.6678, 0.9452], ["O", 0.2646, 0.0543, 0.9083], ["O", 0.6056, 0.1949, 0.9075], ["Zn", 0.8403, 0.01, 0.949], ["O", 0.4968, 0.1534, 0.6999], ["O", 0.6507, 0.6851, 0.7712], ["O", 0.6778, 0.1833, 0.6509], ["Zn", 0.8386, 0.8481, 0.6292], ["Zn", 0.0196, 0.3577, 0.946], ["O", 0.3325, 0.012, 0.6549], ["O", 0.6893, 0.4428, 0.748], ["O", 0.8344, 0.6755, 0.6056], ["Zn", 0.5022, 0.5592, 0.7999], ["Zn", 0.5592, 0.029, 0.7181], ["O", 0.0001, 0.8498, 0.6534], ["O", 0.4872, 0.2241, 0.8585], ["Zn", 0.8406, 0.6834, 0.6758], ["Zn", 0.191, 0.2305, 0.8286], ["O", 0.835, 0.1814, 0.9651], ["Zn", 0.4355, 0.5433, 0.8923], ["Zn", 0.9026, 0.6921, 0.8937], ["O", 0.5046, 0.3513, 0.6532], ["O", 0.4948, 0.9954, 0.6048], ["Zn", 0.2661, 0.257, 0.7273], ["Zn", 0.0069, 0.525, 0.6765], ["O", 0.6766, 0.8388, 0.9659], ["Zn", 0.8305, 0.1805, 0.6736], ["O", 0.9173, 0.8712, 0.8849]]}, "structure_after_r2scan": {"lattice_angstrom": [[9.228, 5.328, 0.0], [-9.228, 5.328, 0.0], [0.0, 0.0, 47.994]], "sites_fractional": [["Si", 0.9983, 0.4977, 0.571], ["Si", 0.1655, 0.8311, 0.5709], ["Si", 0.0003, 0.9993, 0.5708], ["Si", 0.167, 0.333, 0.5712], ["Si", 0.3338, 0.6662, 0.5711], ["Si", 0.3313, 0.1635, 0.5711], ["Si", 0.4981, 0.4981, 0.5716], ["Si", 0.6669, 0.8327, 0.5709], ["Si", 0.4972, 0.9975, 0.571], ["Si", 0.6655, 0.3324, 0.5711], ["Si", 0.8315, 0.6646, 0.5713], ["Si", 0.8324, 0.1643, 0.5712], ["C", 0.1661, 0.6648, 0.5583], ["C", 0.3315, 0.9979, 0.5579], ["C", 0.1659, 0.1664, 0.558], ["C", 0.3329, 0.4992, 0.5583], ["C", 0.5001, 0.832, 0.558], ["C", 0.4983, 0.332, 0.5585], ["C", 0.665, 0.6648, 0.5585], ["C", 0.8333, 0.9989, 0.5581], ["C", 0.6658, 0.1651, 0.5585], ["C", 0.8329, 0.4994, 0.558], ["C", 0.9988, 0.8318, 0.5583], ["C", 0.9994, 0.3316, 0.5584], ["Si", 0.1666, 0.6663, 0.5187], ["Si", 0.3329, 0.9996, 0.5186], ["Si", 0.1664, 0.1667, 0.5186], ["Si", 0.3333, 0.4997, 0.5187], ["Si", 0.5, 0.8329, 0.5186], ["Si", 0.4996, 0.3332, 0.5189], ["Si", 0.6661, 0.6661, 0.5188], ["Si", 0.8333, 0.9998, 0.5186], ["Si", 0.6665, 0.1663, 0.5189], ["Si", 0.8334, 0.5001, 0.5187], ["Si", 0.9997, 0.8329, 0.5187], ["Si", 0.9998, 0.3328, 0.5187], ["C", 0.1667, 0.5, 0.5055], ["C", 0.3333, 0.8333, 0.5055], ["C", 0.1667, 1.0, 0.5055], ["C", 0.3333, 0.3333, 0.5055], ["C", 0.5, 0.6667, 0.5055], ["C", 0.5, 0.1667, 0.5055], ["C", 0.6667, 0.5, 0.5055], ["C", 0.8333, 0.8333, 0.5055], ["C", 0.6667, 1.0, 0.5055], ["C", 0.8333, 0.3333, 0.5055], ["C", 0.0, 0.6667, 0.5055], ["C", 0.0, 0.1667, 0.5055], ["Si", 0.1667, 0.5, 0.4661], ["Si", 0.3333, 0.8333, 0.4661], ["Si", 0.1667, 1.0, 0.4661], ["Si", 0.3333, 0.3333, 0.4661], ["Si", 0.5, 0.6667, 0.4661], ["Si", 0.5, 0.1667, 0.4661], ["Si", 0.6667, 0.5, 0.4661], ["Si", 0.8333, 0.8333, 0.4661], ["Si", 0.6667, 1.0, 0.4661], ["Si", 0.8333, 0.3333, 0.4661], ["Si", 0.0, 0.6667, 0.4661], ["Si", 0.0, 0.1667, 0.4661], ["C", 0.1667, 0.6667, 0.4529], ["C", 0.3333, 0.0, 0.4529], ["C", 0.1667, 0.1667, 0.4529], ["C", 0.3333, 0.5, 0.4529], ["C", 0.5, 0.8333, 0.4529], ["C", 0.5, 0.3333, 0.4529], ["C", 0.6667, 0.6667, 0.4529], ["C", 0.8333, 0.0, 0.4529], ["C", 0.6667, 0.1667, 0.4529], ["C", 0.8333, 0.5, 0.4529], ["C", 0.0, 0.8333, 0.4529], ["C", 0.0, 0.3333, 0.4529], ["Si", 0.1667, 0.6667, 0.4136], ["Si", 0.3333, 0.0, 0.4136], ["Si", 0.1667, 0.1667, 0.4136], ["Si", 0.3333, 0.5, 0.4136], ["Si", 0.5, 0.8333, 0.4136], ["Si", 0.5, 0.3333, 0.4136], ["Si", 0.6667, 0.6667, 0.4136], ["Si", 0.8333, 0.0, 0.4136], ["Si", 0.6667, 0.1667, 0.4136], ["Si", 0.8333, 0.5, 0.4136], ["Si", 0.0, 0.8333, 0.4136], ["Si", 0.0, 0.3333, 0.4136], ["C", 1.0, 0.5, 0.4006], ["C", 0.1667, 0.8333, 0.4006], ["C", 0.0, 0.0, 0.4006], ["C", 0.1667, 0.3333, 0.4006], ["C", 0.3333, 0.6667, 0.4006], ["C", 0.3333, 0.1667, 0.4006], ["C", 0.5, 0.5, 0.4006], ["C", 0.6667, 0.8333, 0.4006], ["C", 0.5, 1.0, 0.4006], ["C", 0.6667, 0.3333, 0.4006], ["C", 0.8333, 0.6667, 0.4006], ["C", 0.8333, 0.1667, 0.4006], ["Si", 1.0, 0.5, 0.3611], ["Si", 0.1667, 0.8333, 0.3611], ["Si", 0.0, 0.0, 0.3611], ["Si", 0.1667, 0.3333, 0.3611], ["Si", 0.3333, 0.6667, 0.3611], ["Si", 0.3333, 0.1667, 0.3611], ["Si", 0.5, 0.5, 0.3611], ["Si", 0.6667, 0.8333, 0.3611], ["Si", 0.5, 1.0, 0.3611], ["Si", 0.6667, 0.3333, 0.3611], ["Si", 0.8333, 0.6667, 0.3611], ["Si", 0.8333, 0.1667, 0.3611], ["C", 0.1667, 0.6667, 0.348], ["C", 0.3333, 0.0, 0.348], ["C", 0.1667, 0.1667, 0.348], ["C", 0.3333, 0.5, 0.348], ["C", 0.5, 0.8333, 0.348], ["C", 0.5, 0.3333, 0.348], ["C", 0.6667, 0.6667, 0.348], ["C", 0.8333, 0.0, 0.348], ["C", 0.6667, 0.1667, 0.348], ["C", 0.8333, 0.5, 0.348], ["C", 0.0, 0.8333, 0.348], ["C", 0.0, 0.3333, 0.348], ["H", 0.1667, 0.6667, 0.3257], ["H", 0.3333, 0.0, 0.3257], ["H", 0.1667, 0.1667, 0.3257], ["H", 0.3333, 0.5, 0.3257], ["H", 0.5, 0.8333, 0.3257], ["H", 0.5, 0.3333, 0.3257], ["H", 0.6667, 0.6667, 0.3257], ["H", 0.8333, 0.0, 0.3257], ["H", 0.6667, 0.1667, 0.3257], ["H", 0.8333, 0.5, 0.3257], ["H", 0.0, 0.8333, 0.3257], ["H", 0.0, 0.3333, 0.3257], ["Si", 0.0006, 0.5031, 0.0], ["Si", 0.1682, 0.8329, 0.9991], ["Si", 0.0026, 0.0016, 0.9992], ["Si", 0.1687, 0.3336, 0.9994], ["Si", 0.3328, 0.6639, 0.9989], ["Si", 0.3355, 0.168, 0.0002], ["Si", 0.5001, 0.501, 0.0003], ["Si", 0.6654, 0.8336, 0.0001], ["Si", 0.4994, 0.9987, 0.0002], ["Si", 0.6672, 0.3366, 0.0005], ["Si", 0.8316, 0.6697, 0.9996], ["Si", 0.8336, 0.1702, 0.0002], ["C", 0.1674, 0.6675, 0.0127], ["C", 0.3336, 0.0002, 0.0128], ["C", 0.1676, 0.1672, 0.0128], ["C", 0.3331, 0.499, 0.013], ["C", 0.4992, 0.8327, 0.0129], ["C", 0.5006, 0.3346, 0.0132], ["C", 0.6661, 0.668, 0.0133], ["C", 0.8349, 0.0024, 0.0122], ["C", 0.6664, 0.1678, 0.0129], ["C", 0.8341, 0.5035, 0.013], ["C", 0.0012, 0.8345, 0.0121], ["C", 0.0016, 0.3352, 0.0124], ["Si", 0.1668, 0.667, 0.0521], ["Si", 0.3331, 0.9997, 0.0522], ["Si", 0.1667, 0.1667, 0.0522], ["Si", 0.3331, 0.4997, 0.0522], ["Si", 0.4995, 0.8328, 0.0522], ["Si", 0.4999, 0.3335, 0.0525], ["Si", 0.6663, 0.6667, 0.0524], ["Si", 0.8338, 0.0005, 0.0521], ["Si", 0.6664, 0.1666, 0.0524], ["Si", 0.8336, 0.501, 0.0523], ["Si", 0.0004, 0.8334, 0.0519], ["Si", 0.0006, 0.3337, 0.0522], ["C", 0.1667, 0.5, 0.0655], ["C", 0.3333, 0.8333, 0.0655], ["C", 0.1667, 1.0, 0.0655], ["C", 0.3333, 0.3333, 0.0655], ["C", 0.5, 0.6667, 0.0655], ["C", 0.5, 0.1667, 0.0655], ["C", 0.6667, 0.5, 0.0655], ["C", 0.8333, 0.8333, 0.0655], ["C", 0.6667, 1.0, 0.0655], ["C", 0.8333, 0.3333, 0.0655], ["C", 0.0, 0.6667, 0.0655], ["C", 0.0, 0.1667, 0.0655], ["Si", 0.1667, 0.5, 0.1049], ["Si", 0.3333, 0.8333, 0.1049], ["Si", 0.1667, 1.0, 0.1049], ["Si", 0.3333, 0.3333, 0.1049], ["Si", 0.5, 0.6667, 0.1049], ["Si", 0.5, 0.1667, 0.1049], ["Si", 0.6667, 0.5, 0.1049], ["Si", 0.8333, 0.8333, 0.1049], ["Si", 0.6667, 1.0, 0.1049], ["Si", 0.8333, 0.3333, 0.1049], ["Si", 0.0, 0.6667, 0.1049], ["Si", 0.0, 0.1667, 0.1049], ["C", 0.1667, 0.6667, 0.1181], ["C", 0.3333, 0.0, 0.1181], ["C", 0.1667, 0.1667, 0.1181], ["C", 0.3333, 0.5, 0.1181], ["C", 0.5, 0.8333, 0.1181], ["C", 0.5, 0.3333, 0.1181], ["C", 0.6667, 0.6667, 0.1181], ["C", 0.8333, 0.0, 0.1181], ["C", 0.6667, 0.1667, 0.1181], ["C", 0.8333, 0.5, 0.1181], ["C", 0.0, 0.8333, 0.1181], ["C", 0.0, 0.3333, 0.1181], ["Si", 0.1667, 0.6667, 0.1574], ["Si", 0.3333, 0.0, 0.1574], ["Si", 0.1667, 0.1667, 0.1574], ["Si", 0.3333, 0.5, 0.1574], ["Si", 0.5, 0.8333, 0.1574], ["Si", 0.5, 0.3333, 0.1574], ["Si", 0.6667, 0.6667, 0.1574], ["Si", 0.8333, 0.0, 0.1574], ["Si", 0.6667, 0.1667, 0.1574], ["Si", 0.8333, 0.5, 0.1574], ["Si", 0.0, 0.8333, 0.1574], ["Si", 0.0, 0.3333, 0.1574], ["C", 1.0, 0.5, 0.1704], ["C", 0.1667, 0.8333, 0.1704], ["C", 0.0, 0.0, 0.1704], ["C", 0.1667, 0.3333, 0.1704], ["C", 0.3333, 0.6667, 0.1704], ["C", 0.3333, 0.1667, 0.1704], ["C", 0.5, 0.5, 0.1704], ["C", 0.6667, 0.8333, 0.1704], ["C", 0.5, 1.0, 0.1704], ["C", 0.6667, 0.3333, 0.1704], ["C", 0.8333, 0.6667, 0.1704], ["C", 0.8333, 0.1667, 0.1704], ["Si", 1.0, 0.5, 0.2098], ["Si", 0.1667, 0.8333, 0.2098], ["Si", 0.0, 0.0, 0.2098], ["Si", 0.1667, 0.3333, 0.2098], ["Si", 0.3333, 0.6667, 0.2098], ["Si", 0.3333, 0.1667, 0.2098], ["Si", 0.5, 0.5, 0.2098], ["Si", 0.6667, 0.8333, 0.2098], ["Si", 0.5, 1.0, 0.2098], ["Si", 0.6667, 0.3333, 0.2098], ["Si", 0.8333, 0.6667, 0.2098], ["Si", 0.8333, 0.1667, 0.2098], ["C", 0.1667, 0.6667, 0.223], ["C", 0.3333, 0.0, 0.223], ["C", 0.1667, 0.1667, 0.223], ["C", 0.3333, 0.5, 0.223], ["C", 0.5, 0.8333, 0.223], ["C", 0.5, 0.3333, 0.223], ["C", 0.6667, 0.6667, 0.223], ["C", 0.8333, 0.0, 0.223], ["C", 0.6667, 0.1667, 0.223], ["C", 0.8333, 0.5, 0.223], ["C", 0.0, 0.8333, 0.223], ["C", 0.0, 0.3333, 0.223], ["H", 0.1667, 0.6667, 0.2453], ["H", 0.3333, 0.0, 0.2453], ["H", 0.1667, 0.1667, 0.2453], ["H", 0.3333, 0.5, 0.2453], ["H", 0.5, 0.8333, 0.2453], ["H", 0.5, 0.3333, 0.2453], ["H", 0.6667, 0.6667, 0.2453], ["H", 0.8333, 0.0, 0.2453], ["H", 0.6667, 0.1667, 0.2453], ["H", 0.8333, 0.5, 0.2453], ["H", 0.0, 0.8333, 0.2453], ["H", 0.0, 0.3333, 0.2453], ["Ga", 0.4386, 0.1948, 0.8966], ["O", 0.3446, 0.8158, 0.7073], ["O", 0.6234, 0.4397, 0.8081], ["O", 0.3306, 0.658, 0.9655], ["O", 0.3359, 0.6657, 0.6058], ["Zn", 0.5813, 0.983, 0.9024], ["O", 0.5085, 0.8207, 0.6534], ["O", 0.4417, 0.3915, 0.7139], ["O", 0.1049, 0.2659, 0.7186], ["O", 0.6485, 0.6471, 0.6586], ["Zn", 0.6106, 0.5644, 0.7324], ["Zn", 0.8734, 0.5268, 0.735], ["Zn", 0.609, 0.8348, 0.8264], ["O", 0.5624, 0.1471, 0.8048], ["O", 0.968, 0.4478, 0.7143], ["O", 0.1704, 0.3369, 0.6062], ["O", 0.1279, 0.9871, 0.7114], ["O", 0.7941, 0.5051, 0.9097], ["Zn", 0.9692, 0.8284, 0.7361], ["O", 0.6718, 0.8353, 0.6057], ["Zn", 0.345, 0.3378, 0.9469], ["O", 0.7341, 0.0352, 0.7056], ["O", 0.3353, 0.1712, 0.9659], ["O", 0.8338, 0.3802, 0.8525], ["Zn", 0.8193, 0.3289, 0.6272], ["O", 0.8159, 0.6604, 0.7149], ["O", 0.2283, 0.5914, 0.7596], ["Zn", 0.6562, 0.8282, 0.6821], ["O", 0.0019, 0.0001, 0.6054], ["O", 0.0062, 0.0039, 0.9643], ["Ga", 0.4991, 0.1594, 0.6601], ["Zn", 0.5513, 0.2883, 0.7795], ["O", 0.8797, 0.9413, 0.7497], ["Zn", 0.333, 0.8376, 0.629], ["Zn", 0.0633, 0.865, 0.8204], ["O", 0.6727, 0.341, 0.9663], ["Zn", 0.2686, 0.9398, 0.6946], ["O", 0.6785, 0.9212, 0.8621], ["Zn", 0.3424, 0.8199, 0.9474], ["Zn", 0.0025, 0.1648, 0.6274], ["O", 0.7739, 0.9964, 0.8091], ["Zn", 0.8981, 0.1255, 0.7293], ["O", 0.3924, 0.8276, 0.9079], ["O", 0.0745, 0.6767, 0.8724], ["O", 0.9926, 0.4988, 0.9657], ["Zn", 0.3333, 0.3106, 0.6284], ["Ga", 0.9812, 0.5606, 0.8415], ["Zn", 0.6674, 0.8215, 0.7517], ["Zn", 0.1035, 0.4318, 0.7378], ["O", 0.0443, 0.2004, 0.8537], ["O", 0.9972, 0.4936, 0.6055], ["O", 0.6175, 0.6756, 0.9057], ["Zn", 0.3907, 0.7234, 0.7388], ["O", 0.3217, 0.1567, 0.605], ["Zn", 0.508, 0.6689, 0.6282], ["O", 0.1271, 0.5654, 0.8195], ["O", 0.2983, 0.3843, 0.8156], ["Zn", 0.8041, 0.3447, 0.894], ["O", 0.834, 0.1608, 0.606], ["Zn", 0.2449, 0.6912, 0.8865], ["Zn", 0.1735, 0.9952, 0.6285], ["O", 0.1631, 0.8267, 0.6054], ["Zn", 0.1208, 0.9871, 0.8807], ["O", 0.5539, 0.7138, 0.7172], ["Zn", 0.7952, 0.6097, 0.7889], ["Zn", 0.482, 0.4803, 0.6778], ["O", 0.2788, 0.528, 0.8709], ["Zn", 0.6726, 0.0835, 0.7825], ["Zn", 0.0014, 0.6657, 0.6287], ["Zn", 0.6462, 0.9934, 0.6269], ["O", 0.3656, 0.1855, 0.7558], ["Zn", 0.3813, 0.049, 0.8289], ["O", 0.9814, 0.3562, 0.9085], ["Ga", 0.748, 0.8531, 0.8916], ["O", 0.501, 0.9973, 0.9657], ["Zn", 0.661, 0.4844, 0.629], ["Zn", 0.1485, 0.6831, 0.7836], ["Zn", 0.0909, 0.3436, 0.8806], ["O", 0.5568, 0.9237, 0.7561], ["O", 0.1774, 0.838, 0.9645], ["Zn", 0.8511, 0.0818, 0.8471], ["Zn", 0.1697, 0.5017, 0.6274], ["O", 0.4946, 0.498, 0.6066], ["Zn", 0.6466, 0.3168, 0.836], ["O", 0.7669, 0.0037, 0.9128], ["O", 0.5007, 0.5004, 0.966], ["Zn", 0.1781, 0.0031, 0.9471], ["O", 0.9752, 0.6844, 0.7637], ["Zn", 0.6468, 0.1709, 0.9487], ["O", 0.9846, 0.315, 0.6572], ["Zn", 0.1528, 0.3218, 0.6784], ["Zn", 0.5328, 0.2744, 0.7228], ["Zn", 0.3339, 0.6905, 0.6767], ["O", 0.0787, 0.0458, 0.7958], ["O", 0.8406, 0.9754, 0.6595], ["O", 0.1553, 0.1698, 0.6544], ["O", 0.8418, 0.5068, 0.6538], ["Zn", 0.2397, 0.0262, 0.7762], ["O", 0.1695, 0.3298, 0.9647], ["Zn", 0.8354, 0.5128, 0.9483], ["Zn", 0.0242, 0.9922, 0.6768], ["O", 0.1929, 0.0256, 0.8436], ["Ga", 0.9226, 0.0525, 0.7824], ["O", 0.3989, 0.3425, 0.9071], ["O", 0.8824, 0.1894, 0.7671], ["O", 0.3166, 0.5007, 0.6636], ["O", 0.1598, 0.6449, 0.6535], ["Ga", 0.2725, 0.5301, 0.8302], ["O", 0.8202, 0.6684, 0.9652], ["O", 0.453, 0.6664, 0.8172], ["O", 0.2401, 0.8861, 0.7997], ["O", 0.9161, 0.6715, 0.823], ["O", 0.6696, 0.3385, 0.6049], ["Zn", 0.6487, 0.6644, 0.9464], ["O", 0.2582, 0.0427, 0.9089], ["O", 0.6051, 0.179, 0.9086], ["Zn", 0.8382, 0.0055, 0.9493], ["O", 0.4836, 0.1181, 0.6995], ["O", 0.6421, 0.6457, 0.7714], ["O", 0.6684, 0.1615, 0.6511], ["Zn", 0.8375, 0.836, 0.6282], ["Zn", 0.0215, 0.3546, 0.947], ["O", 0.3219, 0.988, 0.6544], ["O", 0.6759, 0.3982, 0.7483], ["O", 0.828, 0.6642, 0.6059], ["Zn", 0.4963, 0.5207, 0.8007], ["Zn", 0.5442, 0.9904, 0.7176], ["O", 0.9896, 0.8243, 0.6535], ["O", 0.4805, 0.19, 0.859], ["Zn", 0.8292, 0.6596, 0.6754], ["Zn", 0.1822, 0.1912, 0.8277], ["O", 0.8323, 0.1761, 0.965], ["Zn", 0.4406, 0.524, 0.8921], ["Zn", 0.9115, 0.6758, 0.8924], ["O", 0.4955, 0.3293, 0.6537], ["O", 0.49, 0.9869, 0.6048], ["Zn", 0.2513, 0.212, 0.7266], ["Zn", 0.9919, 0.4937, 0.676], ["O", 0.6733, 0.8356, 0.9659], ["Zn", 0.8149, 0.1469, 0.6732], ["O", 0.9186, 0.8531, 0.8848]]}, "definitions": "The barrier for holes is the channel's valence edge less the insulator's, and that for electrons is the insulator's conduction edge less the channel's. By our own rule, the glass's valence edge passes over one filled level for every 20 anions, which in oxides usually puts it 0.2 to 0.7 eV under the highest, and with nitrogen can put it further. Its conduction edge passes over up to as many empty levels that are spread over fewer than ten atoms.", "run_times": ["r²SCAN and HSE06 on the channel's crystal (8 atoms): 8 s on 16 vCPUs (Intel Xeon).", "melt, quench and vibrations of the glass with PET-MAD, 6 runs (131 atoms): 1,532 to 5,170 s each on 4 vCPUs (AMD EPYC, Intel Xeon).", "r²SCAN relaxation of the glass in the DFT code, 6 runs (131 atoms): 187 to 1,003 s each on 16 vCPUs (AMD EPYC, Intel Xeon).", "levels of the glass in the DFT code, once with HSE06 and twice with dielectric-dependent PBE0, 6 runs (131 atoms): 828 to 1,138 s each on 16 vCPUs (Intel Xeon).", "melt and quench of the insulator on the channel with PET-MAD, 10 runs (309 atoms): 700 to 1,623 s each on 16 vCPUs (AMD EPYC, Intel Xeon).", "r²SCAN relaxation of the stack in the DFT code, 10 runs (405 atoms): 390 to 910 s each on 16 vCPUs (AMD EPYC, Intel Xeon)."]}